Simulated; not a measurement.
{"formula": "Y3Se4", "space_group": "C2/m", "property": "electric field gradients and quadrupole couplings", "method": {"name": "r²SCAN+rVV10", "program": "dft", "known_error": "In our tests on 74 crystals, 83 quadrupole couplings of various elements lay typically 10% from the measured ones, and within 25% four times in five, though small ones can be far off."}, "notes": ["The gradients are for atoms at rest. Vzz is the tensor's principal value of largest size. A site's number counts its element's sites in the structure's order."], "caution": "Some of these results are doubtful; see the notes after them.", "values": {"sites": {"Y1": {"Vzz_1e21_V_per_m2": -4.82, "asymmetry": 0.2}, "Y2": {"Vzz_1e21_V_per_m2": -0.76, "asymmetry": 0.42}, "Se1": {"Vzz_1e21_V_per_m2": -3.66, "asymmetry": 0.45, "Vzz_axis": "along b"}, "Se2": {"Vzz_1e21_V_per_m2": -4.49, "asymmetry": 0.27, "Vzz_axis": "at 36° to its shortest bond (to Y)"}}}, "structure": {"cell": {"a": 14.927, "b": 4.072, "c": 7.099, "beta": 116.54}, "sites": [["Y", "2a", 0, 0, 0], ["Y", "4i", 0.2675, 0, 0.2775], ["Se", "4i", 0.1215, 0, 0.4428], ["Se", "4i", 0.3645, 0, 0.0086]], "relaxed_in": "r²SCAN+rVV10", "starting_structure": "a calculated one from the Alexandria database"}, "ground_state": {"method": "r²SCAN+rVV10", "program": "dft", "energy_above_hull_meV_per_atom": 58, "magnetic_order": "none"}, "notes_on_the_results": {"notes": ["By Löwdin's projections, Se1's p orbital along the axis of Vzz holds 1.60 electrons, and the two across it 1.57 each on average; Se2's p orbital along the axis of Vzz holds 1.62 electrons, and the two across it 1.57 each on average. These counts move charge from anions to cations, so they compare only between sites with like neighbours, and to about 0.03 electron. In our tests an imbalance of under 0.2 electron followed the gradient poorly.", "At Y1 and Y2, a coarser mesh of k-points may change the gradient by up to a quarter, or by 0.04 × 10²¹ V/m² where it is small.", "The remaining notes are on the crystal's structure and ground state.", "The crystal lies 58 meV per atom above another structure of this formula, one built by analogy with a form of Y₃Se₂S₂, in space group C2/m too but with its atoms arranged differently."]}, "run_times": {"this_property": ["r²SCAN+rVV10 single point with electric field gradients, 2 runs (7 atoms): 25 s (1,024 k-points) and 29 s (2,160 k-points) on 16 vCPUs (Intel Xeon).", "r²SCAN+rVV10 single point (7 atoms, 480 k-points): 19 s on 16 vCPUs (Intel Xeon).", "Together these used 19 vCPU-minutes."]}}